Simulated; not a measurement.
{"formula": "SnGe", "space_group": "F-43m", "property": "Bader charges", "method": {"name": "r²SCAN, with Bader's analysis of the density", "program": "our DFT code", "known_error": "In our tests on over 100 crystals, our DFT code's and VASP's mean charges of an element differed by 0.01 e in the median, and by about 0.3 e at most, in perchlorates, where our DFT code's match a calculation with all the electrons."}, "notes": ["A Bader charge is not an oxidation state: in a salt it's usually smaller, and in an alloy it also counts how the atoms share the space.", "Our own script averages the atoms' charges, and gives any maximum of the density on a bond between two like atoms of a non-metal or metalloid to those atoms.", "Electrons between the atoms, as in an electride, count as an atom's unless the density has a maximum there.", "The values leave out spin–orbit coupling.", "The remaining notes are on the crystal's structure and ground state.", "r²SCAN puts grey tin, the reference for Sn, about 0.1 eV per atom too far below white tin, the metal (against the real difference in Mehl et al., arXiv:2010.07168). So a metal's formation energy can be about 0.1 eV too high for each Sn atom, as our fit to measured intermetallics also finds, with a wide scatter. That changes its energy above the hull only where elemental Sn is a competing phase."], "caution": "The crystal's structure or ground state is in some doubt; see the notes after the results.", "values": {"mean_charges_e": {"Sn": 0.37, "Ge": -0.37}, "mean_basin_volumes_Å3": {"Sn": 29.3, "Ge": 28.2}}, "structure": {"cell": {"a": 6.129}, "sites": [["Sn", "4a", 0, 0, 0], ["Ge", "4c", 0.25, 0.25, 0.25]], "relaxed_in": "r²SCAN", "starting_structure": "a calculated one from the Alexandria database"}, "ground_state": {"method": "r²SCAN", "program": "our DFT code", "energy_above_hull_meV_per_atom": 30, "magnetic_order": "none"}, "notes_on_the_results": {"notes": ["The remaining notes are on the crystal's structure and ground state.", "Only estimates put some other structures of this formula higher, so one may still be lower. They rest partly on a stored DFT result in our DFT code's r²SCAN+rVV10, shifted by a fit to the scale of our DFT code's r²SCAN, and partly on a structure that a learned potential relaxed, and DFT didn't.", "The ground state's bands, in r²SCAN, touch or overlap only slightly, and that functional can close a real gap."]}, "run_times": {"this_property": ["Our DFT code, r²SCAN single point with Bader charges (2 atoms, 15×15×15 k-mesh): 6 s on 4 vCPUs (AMD EPYC)."]}}